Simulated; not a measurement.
{"material": "amorphous Lu₀.₈Hf₀.₂O₁.₆ on GaN", "family": "amorphous insulators on GaN and silicon carbide", "design": {"channel": "GaN", "host": "Lu", "guest": "Hf", "share": 0.2, "nitrogen": 0}, "what": "one periodic stack of amorphous Lu₀.₈Hf₀.₂O₁.₆ and GaN(0001), with two interfaces", "formula": "Ga120Hf8Lu32H18N120O73", "method": "Quenched from the melt with the learned potential PET-MAD, and partly relaxed in r²SCAN with the channel's inner planes held. The barriers use this stack's line-up, HSE06 edges for the channel, and dielectric-dependent PBE0 edges for the vibrating glass. The channel is two mirrored halves, whose backs are capped with hydrogen and face each other across a gap.", "check_against_measurements": {"summary": "Barriers for holes were compared with 18 photoemission values from three groups, mostly of simple oxides on GaN. A change of insulator within one group's values was 0.63 eV off, against 1.03 eV for predicting no change, but among the metal oxides alone it was hardly better than predicting no change. Barriers for electrons failed the same check (1.6 eV off, no better than no change), and oxynitrides, the interface's own dipole and the other properties are unchecked.", "properties": {"barrier for holes": {"bar": "missed, with an error in a change of 0.63 eV, where 0.5 was allowed and predicting no change gives 1.03", "least_change_taken_as_resolved": "0.65 eV"}}, "failed": {"barrier for electrons": "an error in a change of 1.63 eV, against a bar of 0.50 and 1.60 for predicting no change"}}, "caveats": ["The hybrid's gaps of these glasses can miss those of real films by about 2 eV either way. Silica's is 9.9 eV against a measured 8.9 (Afanas'ev and Stesmans, 2000), and MgO's barriers on GaN are 2.3 eV for holes and 0.1 for electrons, against a measured 1.2 and 2.8 (Supardan and colleagues, 2019)."], "caution": "Some of these results are doubtful; see the notes after them.", "quench_ps": 13.8, "barriers_ev": {"electrons": 1.752, "holes": 0.907}, "r2scan_gap_at_one_k_point_ev": 2.431, "largest_force_left_ev_angstrom": 0.055, "structure_from_learned_potential": {"lattice_angstrom": [[9.567, 5.524, 0.0], [-9.567, 5.524, 0.0], [0.0, 0.0, 44.985]], "sites_fractional": [["Ga", 0.992, 0.496, 0.6235], ["Ga", 0.1674, 0.8349, 0.624], ["Ga", 0.9981, 0.0001, 0.6232], ["Ga", 0.1702, 0.336, 0.6205], ["Ga", 0.3295, 0.6657, 0.621], ["Ga", 0.3285, 0.1631, 0.6246], ["Ga", 0.502, 0.503, 0.6246], ["Ga", 0.6671, 0.8336, 0.6229], ["Ga", 0.4999, 0.9981, 0.6231], ["Ga", 0.66, 0.3315, 0.6238], ["Ga", 0.8323, 0.67, 0.6254], ["Ga", 0.832, 0.1668, 0.621], ["N", 0.1599, 0.6644, 0.6097], ["N", 0.334, 0.0013, 0.6096], ["N", 0.1657, 0.1652, 0.6092], ["N", 0.3373, 0.503, 0.6084], ["N", 0.4995, 0.8322, 0.6088], ["N", 0.4937, 0.3305, 0.6103], ["N", 0.6673, 0.6682, 0.6093], ["N", 0.8325, 0.9994, 0.6089], ["N", 0.6633, 0.167, 0.6089], ["N", 0.8274, 0.4998, 0.6104], ["N", 0.0004, 0.8345, 0.6098], ["N", 0.0009, 0.3346, 0.6086], ["Ga", 0.1653, 0.6665, 0.5659], ["Ga", 0.3334, 0.0004, 0.5661], ["Ga", 0.1668, 0.1658, 0.5657], ["Ga", 0.335, 0.5007, 0.5653], ["Ga", 0.5006, 0.8336, 0.5655], ["Ga", 0.4989, 0.3329, 0.5664], ["Ga", 0.667, 0.6667, 0.5661], ["Ga", 0.8333, 0.9994, 0.5655], ["Ga", 0.6657, 0.1668, 0.5656], ["Ga", 0.8324, 0.5004, 0.5664], ["Ga", 0.9998, 0.8331, 0.5663], ["Ga", 0.0002, 0.3339, 0.5653], ["N", 0.0, 0.5, 0.5517], ["N", 0.1667, 0.8333, 0.5517], ["N", 0.0, 0.0, 0.5517], ["N", 0.1667, 0.3333, 0.5517], ["N", 0.3333, 0.6667, 0.5517], ["N", 0.3333, 0.1667, 0.5517], ["N", 0.5, 0.5, 0.5517], ["N", 0.6667, 0.8333, 0.5517], ["N", 0.5, 0.0, 0.5517], ["N", 0.6667, 0.3333, 0.5517], ["N", 0.8333, 0.6667, 0.5517], ["N", 0.8333, 0.1667, 0.5517], ["Ga", 0.0, 0.5, 0.5082], ["Ga", 0.1667, 0.8333, 0.5082], ["Ga", 0.0, 0.0, 0.5082], ["Ga", 0.1667, 0.3333, 0.5082], ["Ga", 0.3333, 0.6667, 0.5082], ["Ga", 0.3333, 0.1667, 0.5082], ["Ga", 0.5, 0.5, 0.5082], ["Ga", 0.6667, 0.8333, 0.5082], ["Ga", 0.5, 0.0, 0.5082], ["Ga", 0.6667, 0.3333, 0.5082], ["Ga", 0.8333, 0.6667, 0.5082], ["Ga", 0.8333, 0.1667, 0.5082], ["N", 0.1667, 0.6667, 0.494], ["N", 0.3333, 1.0, 0.494], ["N", 0.1667, 0.1667, 0.494], ["N", 0.3333, 0.5, 0.494], ["N", 0.5, 0.8333, 0.494], ["N", 0.5, 0.3333, 0.494], ["N", 0.6667, 0.6667, 0.494], ["N", 0.8333, 1.0, 0.494], ["N", 0.6667, 0.1667, 0.494], ["N", 0.8333, 0.5, 0.494], ["N", 0.0, 0.8333, 0.494], ["N", 1.0, 0.3333, 0.494], ["Ga", 0.1667, 0.6667, 0.4505], ["Ga", 0.3333, 1.0, 0.4505], ["Ga", 0.1667, 0.1667, 0.4505], ["Ga", 0.3333, 0.5, 0.4505], ["Ga", 0.5, 0.8333, 0.4505], ["Ga", 0.5, 0.3333, 0.4505], ["Ga", 0.6667, 0.6667, 0.4505], ["Ga", 0.8333, 1.0, 0.4505], ["Ga", 0.6667, 0.1667, 0.4505], ["Ga", 0.8333, 0.5, 0.4505], ["Ga", 0.0, 0.8333, 0.4505], ["Ga", 1.0, 0.3333, 0.4505], ["N", 0.0, 0.5, 0.4363], ["N", 0.1667, 0.8333, 0.4363], ["N", 0.0, 0.0, 0.4363], ["N", 0.1667, 0.3333, 0.4363], ["N", 0.3333, 0.6667, 0.4363], ["N", 0.3333, 0.1667, 0.4363], ["N", 0.5, 0.5, 0.4363], ["N", 0.6667, 0.8333, 0.4363], ["N", 0.5, 0.0, 0.4363], ["N", 0.6667, 0.3333, 0.4363], ["N", 0.8333, 0.6667, 0.4363], ["N", 0.8333, 0.1667, 0.4363], ["Ga", 0.0, 0.5, 0.3928], ["Ga", 0.1667, 0.8333, 0.3928], ["Ga", 0.0, 0.0, 0.3928], ["Ga", 0.1667, 0.3333, 0.3928], ["Ga", 0.3333, 0.6667, 0.3928], ["Ga", 0.3333, 0.1667, 0.3928], ["Ga", 0.5, 0.5, 0.3928], ["Ga", 0.6667, 0.8333, 0.3928], ["Ga", 0.5, 0.0, 0.3928], ["Ga", 0.6667, 0.3333, 0.3928], ["Ga", 0.8333, 0.6667, 0.3928], ["Ga", 0.8333, 0.1667, 0.3928], ["N", 0.1667, 0.6667, 0.3785], ["N", 0.3333, 1.0, 0.3785], ["N", 0.1667, 0.1667, 0.3785], ["N", 0.3333, 0.5, 0.3785], ["N", 0.5, 0.8333, 0.3785], ["N", 0.5, 0.3333, 0.3785], ["N", 0.6667, 0.6667, 0.3785], ["N", 0.8333, 1.0, 0.3785], ["N", 0.6667, 0.1667, 0.3785], ["N", 0.8333, 0.5, 0.3785], ["N", 0.0, 0.8333, 0.3785], ["N", 1.0, 0.3333, 0.3785], ["H", 0.3333, 1.0, 0.3559], ["H", 0.1667, 0.1667, 0.3559], ["H", 0.3333, 0.5, 0.3559], ["H", 0.5, 0.8333, 0.3559], ["H", 0.6667, 0.6667, 0.3559], ["H", 0.6667, 0.1667, 0.3559], ["H", 0.8333, 0.5, 0.3559], ["H", 0.0, 0.8333, 0.3559], ["H", 1.0, 0.3333, 0.3559], ["Ga", 0.994, 0.5006, 0.0006], ["Ga", 0.1626, 0.8293, 0.0031], ["Ga", 0.0042, 0.0009, 0.9977], ["Ga", 0.166, 0.3348, 0.0001], ["Ga", 0.329, 0.6645, 0.9998], ["Ga", 0.333, 0.1701, 0.9992], ["Ga", 0.498, 0.5029, 0.0015], ["Ga", 0.6617, 0.8334, 0.9983], ["Ga", 0.4997, 0.0056, 0.0019], ["Ga", 0.6666, 0.3394, 0.0016], ["Ga", 0.8311, 0.6711, 0.0021], ["Ga", 0.8326, 0.1703, 0.9992], ["N", 0.1639, 0.6641, 0.015], ["N", 0.3301, 0.0019, 0.014], ["N", 0.1659, 0.1676, 0.0137], ["N", 0.3308, 0.5015, 0.0151], ["N", 0.4965, 0.8346, 0.0135], ["N", 0.4966, 0.3338, 0.0145], ["N", 0.6639, 0.671, 0.0148], ["N", 0.8337, 0.0009, 0.0115], ["N", 0.6679, 0.1702, 0.0149], ["N", 0.832, 0.5046, 0.0155], ["N", 0.9996, 0.8369, 0.0152], ["N", 0.998, 0.3345, 0.0137], ["Ga", 0.1666, 0.6658, 0.0582], ["Ga", 0.3331, 0.0009, 0.058], ["Ga", 0.1665, 0.1665, 0.0573], ["Ga", 0.3328, 0.5002, 0.058], ["Ga", 0.4998, 0.8329, 0.0574], ["Ga", 0.4992, 0.3331, 0.0579], ["Ga", 0.6663, 0.6675, 0.058], ["Ga", 0.8337, 0.9999, 0.0565], ["Ga", 0.6677, 0.1673, 0.0581], ["Ga", 0.8336, 0.5006, 0.0584], ["Ga", 0.9997, 0.8344, 0.0582], ["Ga", 0.9998, 0.3333, 0.0575], ["N", 0.0, 0.5, 0.072], ["N", 0.1667, 0.8333, 0.072], ["N", 0.0, 0.0, 0.072], ["N", 0.1667, 0.3333, 0.072], ["N", 0.3333, 0.6667, 0.072], ["N", 0.3333, 0.1667, 0.072], ["N", 0.5, 0.5, 0.072], ["N", 0.6667, 0.8333, 0.072], ["N", 0.5, 0.0, 0.072], ["N", 0.6667, 0.3333, 0.072], ["N", 0.8333, 0.6667, 0.072], ["N", 0.8333, 0.1667, 0.072], ["Ga", 0.0, 0.5, 0.1155], ["Ga", 0.1667, 0.8333, 0.1155], ["Ga", 0.0, 0.0, 0.1155], ["Ga", 0.1667, 0.3333, 0.1155], ["Ga", 0.3333, 0.6667, 0.1155], ["Ga", 0.3333, 0.1667, 0.1155], ["Ga", 0.5, 0.5, 0.1155], ["Ga", 0.6667, 0.8333, 0.1155], ["Ga", 0.5, 0.0, 0.1155], ["Ga", 0.6667, 0.3333, 0.1155], ["Ga", 0.8333, 0.6667, 0.1155], ["Ga", 0.8333, 0.1667, 0.1155], ["N", 0.1667, 0.6667, 0.1297], ["N", 0.3333, 1.0, 0.1297], ["N", 0.1667, 0.1667, 0.1297], ["N", 0.3333, 0.5, 0.1297], ["N", 0.5, 0.8333, 0.1297], ["N", 0.5, 0.3333, 0.1297], ["N", 0.6667, 0.6667, 0.1297], ["N", 0.8333, 1.0, 0.1297], ["N", 0.6667, 0.1667, 0.1297], ["N", 0.8333, 0.5, 0.1297], ["N", 0.0, 0.8333, 0.1297], ["N", 1.0, 0.3333, 0.1297], ["Ga", 0.1667, 0.6667, 0.1732], ["Ga", 0.3333, 1.0, 0.1732], ["Ga", 0.1667, 0.1667, 0.1732], ["Ga", 0.3333, 0.5, 0.1732], ["Ga", 0.5, 0.8333, 0.1732], ["Ga", 0.5, 0.3333, 0.1732], ["Ga", 0.6667, 0.6667, 0.1732], ["Ga", 0.8333, 1.0, 0.1732], ["Ga", 0.6667, 0.1667, 0.1732], ["Ga", 0.8333, 0.5, 0.1732], ["Ga", 0.0, 0.8333, 0.1732], ["Ga", 1.0, 0.3333, 0.1732], ["N", 0.0, 0.5, 0.1874], ["N", 0.1667, 0.8333, 0.1874], ["N", 0.0, 0.0, 0.1874], ["N", 0.1667, 0.3333, 0.1874], ["N", 0.3333, 0.6667, 0.1874], ["N", 0.3333, 0.1667, 0.1874], ["N", 0.5, 0.5, 0.1874], ["N", 0.6667, 0.8333, 0.1874], ["N", 0.5, 0.0, 0.1874], ["N", 0.6667, 0.3333, 0.1874], ["N", 0.8333, 0.6667, 0.1874], ["N", 0.8333, 0.1667, 0.1874], ["Ga", 0.0, 0.5, 0.2309], ["Ga", 0.1667, 0.8333, 0.2309], ["Ga", 0.0, 0.0, 0.2309], ["Ga", 0.1667, 0.3333, 0.2309], ["Ga", 0.3333, 0.6667, 0.2309], ["Ga", 0.3333, 0.1667, 0.2309], ["Ga", 0.5, 0.5, 0.2309], ["Ga", 0.6667, 0.8333, 0.2309], ["Ga", 0.5, 0.0, 0.2309], ["Ga", 0.6667, 0.3333, 0.2309], ["Ga", 0.8333, 0.6667, 0.2309], ["Ga", 0.8333, 0.1667, 0.2309], ["N", 0.1667, 0.6667, 0.2452], ["N", 0.3333, 1.0, 0.2452], ["N", 0.1667, 0.1667, 0.2452], ["N", 0.3333, 0.5, 0.2452], ["N", 0.5, 0.8333, 0.2452], ["N", 0.5, 0.3333, 0.2452], ["N", 0.6667, 0.6667, 0.2452], ["N", 0.8333, 1.0, 0.2452], ["N", 0.6667, 0.1667, 0.2452], ["N", 0.8333, 0.5, 0.2452], ["N", 0.0, 0.8333, 0.2452], ["N", 1.0, 0.3333, 0.2452], ["H", 0.3333, 1.0, 0.2678], ["H", 0.1667, 0.1667, 0.2678], ["H", 0.3333, 0.5, 0.2678], ["H", 0.5, 0.8333, 0.2678], ["H", 0.6667, 0.6667, 0.2678], ["H", 0.6667, 0.1667, 0.2678], ["H", 0.8333, 0.5, 0.2678], ["H", 0.0, 0.8333, 0.2678], ["H", 1.0, 0.3333, 0.2678], ["O", 0.5419, 0.2567, 0.8424], ["Lu", 0.4474, 0.3607, 0.8137], ["Lu", 0.2465, 0.77, 0.7513], ["O", 0.1778, 0.3471, 0.9595], ["Lu", 0.1376, 0.4628, 0.8101], ["O", 0.6134, 0.483, 0.7245], ["Lu", 0.849, 0.011, 0.9342], ["O", 0.291, 0.2979, 0.7222], ["O", 0.1564, 0.8055, 0.7905], ["O", 0.0226, 0.2669, 0.7061], ["O", 0.5724, 0.5312, 0.8444], ["O", 0.7397, 0.14, 0.7173], ["O", 0.3313, 0.949, 0.9084], ["Hf", 0.3538, 0.9917, 0.6926], ["Lu", 0.1337, 0.162, 0.7603], ["O", 0.9401, 0.4561, 0.7882], ["O", 0.3117, 0.1515, 0.6688], ["O", 0.5091, 0.4822, 0.902], ["Hf", 0.1989, 0.9756, 0.9366], ["O", 0.8669, 0.7199, 0.727], ["O", 0.1424, 0.3525, 0.7702], ["Lu", 0.6417, 0.6932, 0.811], ["O", 0.8272, 0.4808, 0.8442], ["Hf", 0.9611, 0.6489, 0.9337], ["O", 0.7115, 0.8634, 0.7219], ["O", 0.5308, 0.5077, 0.6646], ["O", 0.462, 0.6311, 0.7115], ["O", 0.0948, 0.6195, 0.9069], ["O", 0.3278, 0.9415, 0.8445], ["Lu", 0.5023, 0.0875, 0.8712], ["O", 0.436, 0.8822, 0.7186], ["O", 0.3036, 0.6441, 0.7829], ["Lu", 0.1729, 0.7805, 0.8746], ["O", 0.3134, 0.1655, 0.7864], ["O", 0.5044, 0.7484, 0.8389], ["O", 0.0149, 0.9992, 0.7931], ["O", 0.1988, 0.8948, 0.7219], ["Lu", 0.9491, 0.9133, 0.8736], ["O", 0.9659, 0.2618, 0.8299], ["Hf", 0.659, 0.1886, 0.9385], ["O", 0.0489, 0.8465, 0.908], ["O", 0.9681, 0.4633, 0.6649], ["Hf", 0.1537, 0.1946, 0.6897], ["O", 0.6908, 0.8675, 0.783], ["O", 0.0221, 0.0018, 0.9561], ["O", 0.3166, 0.6631, 0.9584], ["O", 0.0285, 0.8058, 0.8467], ["O", 0.9543, 0.0977, 0.8946], ["O", 0.1831, 0.8585, 0.6646], ["Lu", 0.483, 0.1542, 0.7657], ["O", 0.844, 0.6987, 0.6657], ["Lu", 0.8648, 0.8684, 0.7578], ["Lu", 0.772, 0.5192, 0.7539], ["Lu", 0.6626, 0.6487, 0.9316], ["O", 0.275, 0.4029, 0.8357], ["Lu", 0.4098, 0.5519, 0.8696], ["O", 0.6492, 0.0525, 0.8455], ["O", 0.8212, 0.171, 0.9569], ["O", 0.504, 0.0271, 0.9606], ["O", 0.4428, 0.9475, 0.7758], ["O", 0.6718, 0.3417, 0.9614], ["O", 0.4962, 0.5088, 0.961], ["O", 0.4622, 0.7422, 0.8945], ["Lu", 0.84, 0.0385, 0.6946], ["O", 0.1702, 0.6414, 0.8382], ["O", 0.0019, 0.0181, 0.6649], ["O", 0.7899, 0.8929, 0.8421], ["Lu", 0.1488, 0.4886, 0.6869], ["Lu", 0.0172, 0.8419, 0.693], ["Lu", 0.6333, 0.9754, 0.7515], ["Hf", 0.4827, 0.7863, 0.6867], ["Lu", 0.0994, 0.2519, 0.865], ["O", 0.3165, 0.6613, 0.6623], ["O", 0.6149, 0.2577, 0.9016], ["Lu", 0.3657, 0.807, 0.8153], ["O", 0.6648, 0.8393, 0.665], ["O", 0.7511, 0.8314, 0.9009], ["Lu", 0.6781, 0.6634, 0.6972], ["O", 0.6489, 0.8333, 0.9564], ["O", 0.7276, 0.1592, 0.7813], ["Lu", 0.4858, 0.3379, 0.6938], ["O", 0.8515, 0.4157, 0.7251], ["O", 0.818, 0.1645, 0.6613], ["O", 0.1453, 0.8144, 0.9614], ["O", 0.8335, 0.6843, 0.9614], ["Lu", 0.3442, 0.5204, 0.7507], ["O", 0.4882, 0.5254, 0.7838], ["O", 0.636, 0.017, 0.9072], ["Lu", 0.347, 0.3546, 0.9342], ["Lu", 0.1522, 0.4984, 0.9344], ["Lu", 0.7457, 0.2973, 0.8182], ["Lu", 0.6634, 0.4421, 0.8746], ["Lu", 0.4633, 0.8445, 0.9341], ["O", 0.6247, 0.3488, 0.7852], ["Lu", 0.9699, 0.6425, 0.8148], ["O", 0.3227, 0.1664, 0.9561], ["O", 0.2288, 0.4083, 0.8994], ["O", 0.9876, 0.5087, 0.9594], ["Lu", 0.1769, 0.9848, 0.8178], ["O", 0.1998, 0.3492, 0.6612], ["O", 0.0343, 0.0249, 0.7202], ["Hf", 0.6419, 0.8916, 0.871], ["O", 0.4834, 0.9669, 0.664], ["O", 0.9039, 0.0958, 0.7594], ["O", 0.7994, 0.5858, 0.9074], ["O", 0.4694, 0.1594, 0.7191], ["Hf", 0.7957, 0.3036, 0.6875], ["O", 0.6445, 0.3135, 0.6659], ["O", 0.1896, 0.5773, 0.7282], ["Lu", 0.8417, 0.0584, 0.808], ["O", 0.1406, 0.0917, 0.8548], ["O", 0.8179, 0.6819, 0.7885], ["Lu", 0.9234, 0.2987, 0.7521]]}, "structure_after_r2scan": {"lattice_angstrom": [[9.567, 5.524, 0.0], [-9.567, 5.524, 0.0], [0.0, 0.0, 44.985]], "sites_fractional": [["Ga", 0.993, 0.4946, 0.6239], ["Ga", 0.1689, 0.8344, 0.624], ["Ga", 0.9996, 0.9994, 0.6234], ["Ga", 0.1716, 0.3349, 0.6207], ["Ga", 0.33, 0.6638, 0.6211], ["Ga", 0.3302, 0.1621, 0.6249], ["Ga", 0.5036, 0.5017, 0.625], ["Ga", 0.668, 0.8323, 0.6232], ["Ga", 0.5008, 0.9968, 0.6231], ["Ga", 0.6614, 0.3302, 0.6242], ["Ga", 0.8341, 0.6697, 0.6254], ["Ga", 0.8332, 0.1658, 0.6212], ["N", 0.1608, 0.6632, 0.6098], ["N", 0.3355, 0.0007, 0.6095], ["N", 0.1674, 0.1644, 0.6092], ["N", 0.3386, 0.5019, 0.6084], ["N", 0.5001, 0.8306, 0.6088], ["N", 0.4954, 0.3297, 0.6104], ["N", 0.6686, 0.6673, 0.6094], ["N", 0.8334, 0.9983, 0.6089], ["N", 0.6646, 0.166, 0.609], ["N", 0.8287, 0.4987, 0.6105], ["N", 0.0021, 0.8343, 0.6097], ["N", 0.0022, 0.3336, 0.6086], ["Ga", 0.1652, 0.6663, 0.5661], ["Ga", 0.3336, 0.0005, 0.5662], ["Ga", 0.167, 0.1657, 0.5659], ["Ga", 0.3352, 0.5006, 0.5655], ["Ga", 0.5006, 0.8334, 0.5657], ["Ga", 0.499, 0.3327, 0.5667], ["Ga", 0.6671, 0.6666, 0.5664], ["Ga", 0.8334, 0.9992, 0.5657], ["Ga", 0.6657, 0.1668, 0.5658], ["Ga", 0.8324, 0.5003, 0.5667], ["Ga", 1.0, 0.8331, 0.5664], ["Ga", 0.0004, 0.3339, 0.5655], ["N", 0.0, 0.5, 0.5517], ["N", 0.1667, 0.8333, 0.5517], ["N", 0.0, 0.0, 0.5517], ["N", 0.1667, 0.3333, 0.5517], ["N", 0.3333, 0.6667, 0.5517], ["N", 0.3333, 0.1667, 0.5517], ["N", 0.5, 0.5, 0.5517], ["N", 0.6667, 0.8333, 0.5517], ["N", 0.5, 0.0, 0.5517], ["N", 0.6667, 0.3333, 0.5517], ["N", 0.8333, 0.6667, 0.5517], ["N", 0.8333, 0.1667, 0.5517], ["Ga", 0.0, 0.5, 0.5082], ["Ga", 0.1667, 0.8333, 0.5082], ["Ga", 0.0, 0.0, 0.5082], ["Ga", 0.1667, 0.3333, 0.5082], ["Ga", 0.3333, 0.6667, 0.5082], ["Ga", 0.3333, 0.1667, 0.5082], ["Ga", 0.5, 0.5, 0.5082], ["Ga", 0.6667, 0.8333, 0.5082], ["Ga", 0.5, 0.0, 0.5082], ["Ga", 0.6667, 0.3333, 0.5082], ["Ga", 0.8333, 0.6667, 0.5082], ["Ga", 0.8333, 0.1667, 0.5082], ["N", 0.1667, 0.6667, 0.494], ["N", 0.3333, 1.0, 0.494], ["N", 0.1667, 0.1667, 0.494], ["N", 0.3333, 0.5, 0.494], ["N", 0.5, 0.8333, 0.494], ["N", 0.5, 0.3333, 0.494], ["N", 0.6667, 0.6667, 0.494], ["N", 0.8333, 1.0, 0.494], ["N", 0.6667, 0.1667, 0.494], ["N", 0.8333, 0.5, 0.494], ["N", 0.0, 0.8333, 0.494], ["N", 1.0, 0.3333, 0.494], ["Ga", 0.1667, 0.6667, 0.4505], ["Ga", 0.3333, 1.0, 0.4505], ["Ga", 0.1667, 0.1667, 0.4505], ["Ga", 0.3333, 0.5, 0.4505], ["Ga", 0.5, 0.8333, 0.4505], ["Ga", 0.5, 0.3333, 0.4505], ["Ga", 0.6667, 0.6667, 0.4505], ["Ga", 0.8333, 1.0, 0.4505], ["Ga", 0.6667, 0.1667, 0.4505], ["Ga", 0.8333, 0.5, 0.4505], ["Ga", 0.0, 0.8333, 0.4505], ["Ga", 1.0, 0.3333, 0.4505], ["N", 0.0, 0.5, 0.4363], ["N", 0.1667, 0.8333, 0.4363], ["N", 0.0, 0.0, 0.4363], ["N", 0.1667, 0.3333, 0.4363], ["N", 0.3333, 0.6667, 0.4363], ["N", 0.3333, 0.1667, 0.4363], ["N", 0.5, 0.5, 0.4363], ["N", 0.6667, 0.8333, 0.4363], ["N", 0.5, 0.0, 0.4363], ["N", 0.6667, 0.3333, 0.4363], ["N", 0.8333, 0.6667, 0.4363], ["N", 0.8333, 0.1667, 0.4363], ["Ga", 0.0, 0.5, 0.3928], ["Ga", 0.1667, 0.8333, 0.3928], ["Ga", 0.0, 0.0, 0.3928], ["Ga", 0.1667, 0.3333, 0.3928], ["Ga", 0.3333, 0.6667, 0.3928], ["Ga", 0.3333, 0.1667, 0.3928], ["Ga", 0.5, 0.5, 0.3928], ["Ga", 0.6667, 0.8333, 0.3928], ["Ga", 0.5, 0.0, 0.3928], ["Ga", 0.6667, 0.3333, 0.3928], ["Ga", 0.8333, 0.6667, 0.3928], ["Ga", 0.8333, 0.1667, 0.3928], ["N", 0.1667, 0.6667, 0.3785], ["N", 0.3333, 1.0, 0.3785], ["N", 0.1667, 0.1667, 0.3785], ["N", 0.3333, 0.5, 0.3785], ["N", 0.5, 0.8333, 0.3785], ["N", 0.5, 0.3333, 0.3785], ["N", 0.6667, 0.6667, 0.3785], ["N", 0.8333, 1.0, 0.3785], ["N", 0.6667, 0.1667, 0.3785], ["N", 0.8333, 0.5, 0.3785], ["N", 0.0, 0.8333, 0.3785], ["N", 1.0, 0.3333, 0.3785], ["H", 0.3333, 1.0, 0.3559], ["H", 0.1667, 0.1667, 0.3559], ["H", 0.3333, 0.5, 0.3559], ["H", 0.5, 0.8333, 0.3559], ["H", 0.6667, 0.6667, 0.3559], ["H", 0.6667, 0.1667, 0.3559], ["H", 0.8333, 0.5, 0.3559], ["H", 0.0, 0.8333, 0.3559], ["H", 1.0, 0.3333, 0.3559], ["Ga", 0.9962, 0.4995, 0.0004], ["Ga", 0.1646, 0.8288, 0.003], ["Ga", 0.0067, 0.0002, 0.9978], ["Ga", 0.1685, 0.3343, 0.0001], ["Ga", 0.3309, 0.6641, 0.9998], ["Ga", 0.3347, 0.1692, 0.9991], ["Ga", 0.5002, 0.5028, 0.0014], ["Ga", 0.6648, 0.8328, 0.9983], ["Ga", 0.5016, 0.0046, 0.0018], ["Ga", 0.6681, 0.338, 0.0013], ["Ga", 0.8335, 0.6697, 0.0018], ["Ga", 0.8349, 0.1694, 0.9993], ["N", 0.1656, 0.6635, 0.0151], ["N", 0.3322, 0.0014, 0.014], ["N", 0.1683, 0.1672, 0.0138], ["N", 0.3331, 0.5014, 0.0151], ["N", 0.4988, 0.834, 0.0135], ["N", 0.4984, 0.3334, 0.0144], ["N", 0.6666, 0.6703, 0.0148], ["N", 0.8362, 0.0005, 0.0119], ["N", 0.6697, 0.1692, 0.015], ["N", 0.8339, 0.5032, 0.0154], ["N", 0.0015, 0.8358, 0.0152], ["N", 0.0003, 0.334, 0.0138], ["Ga", 0.1666, 0.6656, 0.0581], ["Ga", 0.3333, 0.001, 0.0578], ["Ga", 0.1667, 0.1665, 0.0572], ["Ga", 0.333, 0.5002, 0.0579], ["Ga", 0.5, 0.8329, 0.0573], ["Ga", 0.4994, 0.333, 0.0577], ["Ga", 0.6666, 0.6675, 0.0578], ["Ga", 0.834, 0.9999, 0.0564], ["Ga", 0.6678, 0.1673, 0.0579], ["Ga", 0.8337, 0.5005, 0.0582], ["Ga", 0.9998, 0.8343, 0.0581], ["Ga", 0.0001, 0.3333, 0.0573], ["N", 0.0, 0.5, 0.072], ["N", 0.1667, 0.8333, 0.072], ["N", 0.0, 0.0, 0.072], ["N", 0.1667, 0.3333, 0.072], ["N", 0.3333, 0.6667, 0.072], ["N", 0.3333, 0.1667, 0.072], ["N", 0.5, 0.5, 0.072], ["N", 0.6667, 0.8333, 0.072], ["N", 0.5, 0.0, 0.072], ["N", 0.6667, 0.3333, 0.072], ["N", 0.8333, 0.6667, 0.072], ["N", 0.8333, 0.1667, 0.072], ["Ga", 0.0, 0.5, 0.1155], ["Ga", 0.1667, 0.8333, 0.1155], ["Ga", 0.0, 0.0, 0.1155], ["Ga", 0.1667, 0.3333, 0.1155], ["Ga", 0.3333, 0.6667, 0.1155], ["Ga", 0.3333, 0.1667, 0.1155], ["Ga", 0.5, 0.5, 0.1155], ["Ga", 0.6667, 0.8333, 0.1155], ["Ga", 0.5, 0.0, 0.1155], ["Ga", 0.6667, 0.3333, 0.1155], ["Ga", 0.8333, 0.6667, 0.1155], ["Ga", 0.8333, 0.1667, 0.1155], ["N", 0.1667, 0.6667, 0.1297], ["N", 0.3333, 1.0, 0.1297], ["N", 0.1667, 0.1667, 0.1297], ["N", 0.3333, 0.5, 0.1297], ["N", 0.5, 0.8333, 0.1297], ["N", 0.5, 0.3333, 0.1297], ["N", 0.6667, 0.6667, 0.1297], ["N", 0.8333, 1.0, 0.1297], ["N", 0.6667, 0.1667, 0.1297], ["N", 0.8333, 0.5, 0.1297], ["N", 0.0, 0.8333, 0.1297], ["N", 1.0, 0.3333, 0.1297], ["Ga", 0.1667, 0.6667, 0.1732], ["Ga", 0.3333, 1.0, 0.1732], ["Ga", 0.1667, 0.1667, 0.1732], ["Ga", 0.3333, 0.5, 0.1732], ["Ga", 0.5, 0.8333, 0.1732], ["Ga", 0.5, 0.3333, 0.1732], ["Ga", 0.6667, 0.6667, 0.1732], ["Ga", 0.8333, 1.0, 0.1732], ["Ga", 0.6667, 0.1667, 0.1732], ["Ga", 0.8333, 0.5, 0.1732], ["Ga", 0.0, 0.8333, 0.1732], ["Ga", 1.0, 0.3333, 0.1732], ["N", 0.0, 0.5, 0.1874], ["N", 0.1667, 0.8333, 0.1874], ["N", 0.0, 0.0, 0.1874], ["N", 0.1667, 0.3333, 0.1874], ["N", 0.3333, 0.6667, 0.1874], ["N", 0.3333, 0.1667, 0.1874], ["N", 0.5, 0.5, 0.1874], ["N", 0.6667, 0.8333, 0.1874], ["N", 0.5, 0.0, 0.1874], ["N", 0.6667, 0.3333, 0.1874], ["N", 0.8333, 0.6667, 0.1874], ["N", 0.8333, 0.1667, 0.1874], ["Ga", 0.0, 0.5, 0.2309], ["Ga", 0.1667, 0.8333, 0.2309], ["Ga", 0.0, 0.0, 0.2309], ["Ga", 0.1667, 0.3333, 0.2309], ["Ga", 0.3333, 0.6667, 0.2309], ["Ga", 0.3333, 0.1667, 0.2309], ["Ga", 0.5, 0.5, 0.2309], ["Ga", 0.6667, 0.8333, 0.2309], ["Ga", 0.5, 0.0, 0.2309], ["Ga", 0.6667, 0.3333, 0.2309], ["Ga", 0.8333, 0.6667, 0.2309], ["Ga", 0.8333, 0.1667, 0.2309], ["N", 0.1667, 0.6667, 0.2452], ["N", 0.3333, 1.0, 0.2452], ["N", 0.1667, 0.1667, 0.2452], ["N", 0.3333, 0.5, 0.2452], ["N", 0.5, 0.8333, 0.2452], ["N", 0.5, 0.3333, 0.2452], ["N", 0.6667, 0.6667, 0.2452], ["N", 0.8333, 1.0, 0.2452], ["N", 0.6667, 0.1667, 0.2452], ["N", 0.8333, 0.5, 0.2452], ["N", 0.0, 0.8333, 0.2452], ["N", 1.0, 0.3333, 0.2452], ["H", 0.3333, 1.0, 0.2678], ["H", 0.1667, 0.1667, 0.2678], ["H", 0.3333, 0.5, 0.2678], ["H", 0.5, 0.8333, 0.2678], ["H", 0.6667, 0.6667, 0.2678], ["H", 0.6667, 0.1667, 0.2678], ["H", 0.8333, 0.5, 0.2678], ["H", 0.0, 0.8333, 0.2678], ["H", 1.0, 0.3333, 0.2678], ["O", 0.5531, 0.2516, 0.8422], ["Lu", 0.4572, 0.3549, 0.8134], ["Lu", 0.2574, 0.7664, 0.7515], ["O", 0.1839, 0.3458, 0.9596], ["Lu", 0.1482, 0.4596, 0.81], ["O", 0.6213, 0.4806, 0.7244], ["Lu", 0.8562, 0.0098, 0.9339], ["O", 0.2991, 0.2991, 0.722], ["O", 0.1653, 0.8001, 0.7907], ["O", 0.0277, 0.2627, 0.7062], ["O", 0.5808, 0.5248, 0.8444], ["O", 0.7439, 0.1342, 0.7174], ["O", 0.3401, 0.9453, 0.9082], ["Hf", 0.3595, 0.9883, 0.693], ["Lu", 0.1437, 0.1593, 0.7605], ["O", 0.9501, 0.4507, 0.7886], ["O", 0.3168, 0.1503, 0.6685], ["O", 0.5168, 0.4763, 0.9021], ["Hf", 0.2087, 0.9729, 0.9362], ["O", 0.876, 0.7144, 0.7269], ["O", 0.1517, 0.3496, 0.7699], ["Lu", 0.6527, 0.6873, 0.811], ["O", 0.8374, 0.4764, 0.8444], ["Hf", 0.9688, 0.6486, 0.9333], ["O", 0.7271, 0.861, 0.7223], ["O", 0.5358, 0.5054, 0.6647], ["O", 0.474, 0.6335, 0.712], ["O", 0.0999, 0.6153, 0.9067], ["O", 0.3391, 0.937, 0.8442], ["Lu", 0.514, 0.0827, 0.8708], ["O", 0.4433, 0.8799, 0.7183], ["O", 0.3148, 0.6398, 0.7829], ["Lu", 0.1837, 0.776, 0.8742], ["O", 0.3237, 0.1598, 0.7864], ["O", 0.5154, 0.7422, 0.8393], ["O", 0.0249, 0.9951, 0.7934], ["O", 0.2045, 0.8865, 0.7217], ["Lu", 0.9602, 0.9098, 0.8736], ["O", 0.9745, 0.257, 0.8299], ["Hf", 0.6639, 0.1835, 0.9384], ["O", 0.0573, 0.844, 0.9083], ["O", 0.9685, 0.4588, 0.665], ["Hf", 0.1603, 0.1929, 0.6899], ["O", 0.7001, 0.8618, 0.7833], ["O", 0.0258, 0.9982, 0.9565], ["O", 0.3211, 0.6621, 0.9586], ["O", 0.0391, 0.8011, 0.8468], ["O", 0.9658, 0.0961, 0.8948], ["O", 0.1878, 0.8578, 0.6644], ["Lu", 0.4949, 0.1494, 0.7658], ["O", 0.8497, 0.7008, 0.6654], ["Lu", 0.8756, 0.8639, 0.758], ["Lu", 0.7792, 0.5141, 0.7537], ["Lu", 0.6697, 0.6461, 0.9311], ["O", 0.2842, 0.3972, 0.8352], ["Lu", 0.4186, 0.5461, 0.8693], ["O", 0.6602, 0.0459, 0.8454], ["O", 0.8262, 0.1682, 0.9572], ["O", 0.5082, 0.0222, 0.9605], ["O", 0.4526, 0.9415, 0.7757], ["O", 0.6727, 0.3343, 0.9614], ["O", 0.5013, 0.5086, 0.961], ["O", 0.4746, 0.7353, 0.8954], ["Lu", 0.8456, 0.0352, 0.6945], ["O", 0.1844, 0.6381, 0.8384], ["O", 0.0064, 0.0178, 0.6649], ["O", 0.7998, 0.8867, 0.8423], ["Lu", 0.148, 0.4817, 0.6874], ["Lu", 0.024, 0.8408, 0.6934], ["Lu", 0.643, 0.9693, 0.7516], ["Hf", 0.483, 0.7802, 0.6863], ["Lu", 0.1091, 0.2479, 0.8647], ["O", 0.317, 0.6541, 0.6623], ["O", 0.6235, 0.253, 0.9014], ["Lu", 0.3797, 0.8025, 0.8155], ["O", 0.6663, 0.8366, 0.6651], ["O", 0.7632, 0.8303, 0.9012], ["Lu", 0.6855, 0.6628, 0.6976], ["O", 0.6554, 0.8311, 0.9567], ["O", 0.7352, 0.1537, 0.7812], ["Lu", 0.4905, 0.3354, 0.6944], ["O", 0.8596, 0.411, 0.7253], ["O", 0.8207, 0.1617, 0.6613], ["O", 0.1528, 0.8141, 0.9615], ["O", 0.838, 0.6788, 0.9614], ["Lu", 0.3548, 0.5154, 0.7505], ["O", 0.4982, 0.5203, 0.7839], ["O", 0.6457, 0.0131, 0.9073], ["Lu", 0.3538, 0.3525, 0.9342], ["Lu", 0.1585, 0.4963, 0.9341], ["Lu", 0.7572, 0.2927, 0.8184], ["Lu", 0.6723, 0.437, 0.8746], ["Lu", 0.4723, 0.8402, 0.934], ["O", 0.6346, 0.3449, 0.7852], ["Lu", 0.9782, 0.6376, 0.8146], ["O", 0.3267, 0.1635, 0.9563], ["O", 0.2366, 0.4059, 0.8994], ["O", 0.9935, 0.5066, 0.9593], ["Lu", 0.1872, 0.9795, 0.8173], ["O", 0.2026, 0.3464, 0.6611], ["O", 0.0474, 0.0242, 0.7202], ["Hf", 0.652, 0.8859, 0.871], ["O", 0.4851, 0.9623, 0.6636], ["O", 0.9135, 0.0915, 0.7596], ["O", 0.8072, 0.5835, 0.9072], ["O", 0.4755, 0.1564, 0.7192], ["Hf", 0.7967, 0.2975, 0.6879], ["O", 0.6467, 0.3084, 0.666], ["O", 0.2007, 0.5751, 0.728], ["Lu", 0.852, 0.0532, 0.8085], ["O", 0.1503, 0.0868, 0.8547], ["O", 0.8283, 0.6766, 0.7887], ["Lu", 0.9323, 0.2947, 0.7525]]}, "definitions": "The barrier for holes is the channel's valence edge less the insulator's, and that for electrons is the insulator's conduction edge less the channel's. By our own rule, the glass's valence edge passes over one filled level for every 20 anions, which in oxides usually puts it 0.2 to 0.7 eV under the highest, and with nitrogen can put it further. Its conduction edge passes over up to as many empty levels that are spread over fewer than ten atoms.", "notes_on_the_results": {"known_limit": "Against 12 measured cases on GaN and SiC, ten of this method's conduction edges were within about 0.8 eV, as often high as low. MgO's was about 3 eV too low, and that of an oxide of Al and Ti 1.5 eV too high. So a change in the barrier for electrons between insulators was no better than predicting none. "}, "run_times": ["r²SCAN and HSE06 on the channel's crystal (4 atoms): 11 s on 16 vCPUs (Intel Xeon).", "melt, quench and vibrations of the glass with PET-MAD, 6 runs (104 atoms): 2,492 to 2,646 s each on 4 vCPUs (AMD EPYC).", "r²SCAN relaxation of the glass in the DFT code, 6 runs (104 atoms): 141 to 782 s each on 16 vCPUs (AMD EPYC, Intel Xeon).", "levels of the glass in the DFT code, once with HSE06 and twice with dielectric-dependent PBE0, 6 runs (104 atoms): 577 to 1,160 s each on 16 vCPUs (AMD EPYC, Intel Xeon).", "melt and quench of the insulator on the channel with PET-MAD, 10 runs (281 atoms): 1,081 to 1,818 s each on 16 vCPUs (AMD EPYC).", "r²SCAN relaxation of the stack in the DFT code, 10 runs (371 atoms): 365 to 853 s each on 16 vCPUs (AMD EPYC, Intel Xeon)."]}